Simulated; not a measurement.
{"formula": "Rh2SbAs", "space_group": "P2_1/m", "property": "Bader charges", "method": {"name": "r²SCAN, with Bader's analysis of the density", "program": "our DFT code", "known_error": "In our tests on over 100 crystals, our DFT code's and VASP's mean charges of an element differed by 0.01 e in the median, and by about 0.3 e at most, in perchlorates, where our DFT code's match a calculation with all the electrons."}, "notes": ["A Bader charge is not an oxidation state: in a salt it's usually smaller, and in an alloy it also counts how the atoms share the space.", "Our own script averages the atoms' charges, and gives any maximum of the density on a bond between two like atoms of a non-metal or metalloid to those atoms.", "Electrons between the atoms, as in an electride, count as an atom's unless the density has a maximum there.", "The values leave out spin–orbit coupling."], "structure": {"cell": {"a": 5.825, "b": 3.763, "c": 6.265, "beta": 90.5}, "sites": [["Rh", "2e", 0.0024, 0.25, 0.2141], ["Rh", "2e", 0.4937, 0.25, 0.3173], ["Sb", "2e", 0.2997, 0.25, 0.9077], ["As", "2e", 0.8004, 0.25, 0.5835]], "relaxed_in": "r²SCAN", "starting_structure": "a calculated one from the Open Quantum Materials Database"}, "values": {"mean_charges_e": {"Rh": -0.28, "Sb": 0.49, "As": 0.07}, "mean_basin_volumes_Å3": {"Rh": 16.5, "Sb": 19.1, "As": 16.5}}, "ground_state": {"method": "r²SCAN", "program": "our DFT code", "energy_above_hull_meV_per_atom": 37, "magnetic_order": "none"}, "notes_on_the_results": {"notes": ["The remaining notes are on the crystal's structure and ground state.", "Another structure of this formula, one from Alexandria in space group P2_1/c, lies 5 meV per atom below the crystal."]}, "run_times": {"this_property": ["Our DFT code, r²SCAN single point with Bader charges (8 atoms, 648 k-points): 13 s on 16 vCPUs (AMD EPYC)."]}}